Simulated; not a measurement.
{"material": "amorphous B₆₁Si₂₃Y₁₆ oxide", "family": "silicate glasses and oxynitrides", "design": {"base": "B", "second": "Y", "second_percent": 16, "third": "Si", "third_percent": 23, "fourth": null, "fourth_percent": 0, "nitrogen": 0}, "nominal_atomic_percent": {"B": 23.33, "O": 61.76, "Si": 8.8, "Y": 6.12}, "method": "One cell of this glass, which learned potentials quenched from the melt and DFT then relaxed. One cell's values scatter about the glass's. Springs kept the hot anions from pairing. So fast a quench leaves more disorder than a real glass has, and the composition may really crystallise or unmix. VASP then calculated the cells in r²SCAN+rVV10 at one k-point, without spin. A learned potential proposes how the ions follow a strain or a field, and directions in which it slides are pinned. That can leave one cell's modulus a fifth too high. The moduli are Voigt's averages, an upper bound. Neighbours are counted within 1.32 times the cation's usual distance to its three nearest anions, and their means are over the cations. The mean bond length averages each kind of bond's median. The formation energy is from the elements' crystals and molecules, with no correction. The electrons' responses are plain r²SCAN's. The spectrum is of independent electrons on a finer mesh, with the empty bands raised by HSE06's shift. Tauc's line is fitted where α is 30,000 to 200,000 per cm, and no gap is given where it ends well below the cells' lowest transitions. The index is at 633 nm, from ε∞ in a finite field, with that spectrum's dispersion.", "check_against_measurements": {"summary": "Against measurements on dense films and bulk glasses of oxides and oxynitrides, this method's mean error, and its root-mean-square error in a change, were: density 1% low and 5% (45 cases); Young's modulus 18% low and 21% (29 cases); index 1% high and 3% (34 cases); dielectric constant κ 3% low and 37% (76 cases); Tauc gap 13% low and 23% (31 cases, and 1 with no value). Over amorphous materials of all sorts, they were 1% high and 2% for 50 bond lengths, and 1% high and 13% for 53 coordination numbers. No formation energy or thermal conductivity was compared.", "properties": {"density": {"bar": "met", "least_change_taken_as_resolved": "12%"}, "Young's modulus": {"bar": "missed, with an error in a change of 21% (23% among films), against a bar of 11% and 64% for predicting no change", "least_change_taken_as_resolved": "26%"}, "refractive index": {"bar": "missed, with an error in a change of 4.1% among films, against a bar of 3.5% and 19% for predicting no change", "least_change_taken_as_resolved": "7%"}, "dielectric constant κ": {"bar": "missed, with an error in a change of 37% (45% among films), against a bar of 15% and 90% for predicting no change", "least_change_taken_as_resolved": "57%"}, "Tauc gap": {"bar": "missed, with an error in a change of 23%, against a bar of 9% and 39% for predicting no change", "least_change_taken_as_resolved": "26%"}, "mean bond length": {"bar": "missed, with an error in a change of 2.7% among films, against a bar of 2% and 22% for predicting no change", "least_change_taken_as_resolved": "4%"}, "mean coordination number": {"bar": "missed, with an error in a change of 13% (15% among films), against a bar of 10% and 69% for predicting no change", "least_change_taken_as_resolved": "17%"}}}, "atoms_in_the_cell": {"B": 24, "O": 63, "Si": 9, "Y": 6}, "density_g_per_cm3": 2.794, "youngs_modulus_gpa": 66.723, "mean_coordination": 3.795, "mean_bond_length_angstrom": 1.681, "formation_energy_ev_per_atom": -2.853, "bulk_modulus_gpa": 47.791, "shear_modulus_gpa": 26.325, "failures": [], "structure_from_the_learned_potential": {"cubic_cell_side_angstrom": 10.711, "positions_angstrom": {"B": [[8.568, 4.315, 6.67], [9.873, 6.597, 0.208], [5.092, 8.339, 4.957], [8.691, 1.358, 5.358], [1.233, 1.179, 8.626], [7.775, 10.132, 6.197], [10.628, 1.722, 6.744], [5.617, 0.107, 7.33], [1.553, 2.513, 0.135], [0.739, 9.985, 2.637], [4.665, 8.676, 8.498], [7.357, 3.788, 10.152], [2.223, 5.856, 5.054], [3.783, 4.165, 4.077], [9.617, 8.446, 6.688], [7.749, 0.786, 2.496], [6.323, 6.524, 3.995], [1.559, 9.749, 0.269], [5.24, 4.981, 10.577], [0.215, 3.59, 1.949], [4.196, 10.703, 5.334], [9.16, 9.498, 2.684], [1.227, 5.658, 1.283], [8.905, 2.679, 3.186]], "O": [[2.748, 9.529, 10.389], [3.881, 4.97, 10.316], [5.155, 0.659, 6.075], [7.994, 2.563, 9.99], [3.648, 7.707, 8.348], [9.782, 3.597, 2.689], [5.977, 3.847, 10.298], [7.145, 6.211, 2.944], [2.094, 6.642, 1.22], [1.175, 4.567, 2.111], [9.099, 2.291, 4.476], [7.846, 2.16, 2.477], [7.725, 0.41, 5.202], [3.707, 2.973, 8.53], [0.332, 2.665, 0.93], [4.206, 0.977, 2.469], [8.426, 9.388, 9.869], [6.636, 0.084, 2.326], [10.437, 9.058, 2.509], [9.517, 4.216, 7.628], [10.145, 7.307, 6.199], [0.815, 1.811, 5.738], [4.022, 3.665, 2.794], [6.47, 5.847, 5.164], [3.028, 0.615, 5.162], [1.436, 1.325, 10.004], [5.466, 7.947, 6.224], [5.701, 1.222, 8.254], [5.546, 8.464, 9.498], [2.818, 2.367, 0.799], [5.407, 0.467, 0.136], [0.08, 5.629, 0.368], [9.779, 7.23, 9.696], [1.982, 2.161, 3.347], [9.341, 1.31, 6.568], [4.576, 9.887, 7.859], [2.694, 6.755, 6.01], [4.195, 3.519, 5.165], [9.732, 6.563, 3.632], [0.344, 9.472, 10.36], [7.32, 3.772, 6.77], [7.245, 6.687, 7.715], [4.847, 5.617, 7.233], [8.977, 4.991, 5.508], [1.57, 10.207, 1.592], [6.961, 10.184, 7.295], [8.957, 0.132, 2.571], [2.051, 0.42, 7.953], [0.843, 10.594, 3.859], [8.639, 9.103, 5.982], [1.572, 3.702, 9.943], [8.171, 8.596, 2.89], [5.714, 6.175, 0.28], [3.096, 5.364, 4.143], [8.885, 6.912, 1.103], [10.115, 9.018, 7.844], [0.2, 1.945, 8.094], [8.113, 4.915, 10.093], [5.453, 7.575, 3.879], [2.446, 5.351, 8.202], [4.682, 9.127, 1.687], [0.911, 5.505, 5.038], [4.415, 9.488, 4.755]], "Si": [[6.133, 6.486, 6.617], [3.285, 2.298, 2.354], [9.899, 8.874, 9.437], [3.384, 6.402, 7.415], [5.157, 10.634, 1.669], [2.948, 4.189, 9.227], [8.517, 7.017, 2.704], [10.106, 6.062, 5.143], [1.656, 1.114, 4.538]], "Y": [[5.312, 3.054, 6.87], [7.325, 7.13, 9.796], [3.871, 7.659, 0.438], [3.662, 0.768, 9.415], [9.98, 3.739, 9.539], [7.205, 0.521, 9.641]]}}, "structure_relaxed_by_dft": {"cubic_cell_side_angstrom": 10.686, "positions_angstrom": {"B": [[8.563, 4.332, 6.666], [9.874, 6.614, 0.199], [5.057, 8.265, 4.906], [8.624, 1.386, 5.337], [1.097, 1.089, 8.674], [7.754, 10.073, 6.058], [10.545, 1.705, 6.772], [5.651, 0.025, 7.261], [1.553, 2.454, 0.205], [0.733, 9.995, 2.64], [4.701, 8.635, 8.495], [7.375, 3.782, 10.163], [2.223, 5.851, 5.1], [3.813, 4.141, 4.126], [9.627, 8.475, 6.642], [7.813, 0.916, 2.324], [6.295, 6.461, 3.936], [1.551, 9.721, 0.275], [5.228, 4.95, 10.539], [0.245, 3.615, 1.981], [4.169, 10.643, 5.328], [9.121, 9.534, 2.676], [1.263, 5.68, 1.277], [8.891, 2.784, 3.232]], "O": [[2.727, 9.455, 10.351], [3.872, 4.87, 10.314], [5.113, 0.665, 6.059], [8.011, 2.549, 10.028], [3.752, 7.59, 8.425], [9.811, 3.671, 2.758], [5.994, 3.827, 10.287], [7.157, 6.193, 2.9], [2.126, 6.672, 1.216], [1.222, 4.582, 2.095], [9.015, 2.391, 4.523], [7.861, 2.272, 2.464], [7.682, 0.429, 5.11], [3.673, 2.889, 8.479], [0.327, 2.644, 0.998], [4.353, 1.049, 2.579], [8.381, 9.386, 9.867], [6.788, 0.279, 1.703], [10.392, 9.082, 2.5], [9.531, 4.202, 7.604], [10.177, 7.316, 6.223], [0.784, 1.814, 5.787], [4.06, 3.705, 2.815], [6.414, 5.756, 5.095], [2.946, 0.49, 5.24], [1.421, 1.269, 10.03], [5.386, 7.819, 6.166], [5.783, 1.098, 8.231], [5.59, 8.566, 9.512], [2.798, 2.321, 0.889], [5.074, 0.551, 0.059], [0.112, 5.649, 0.362], [9.766, 7.242, 9.657], [2.059, 2.171, 3.44], [9.266, 1.294, 6.551], [4.548, 9.781, 7.752], [2.656, 6.752, 6.078], [4.197, 3.426, 5.184], [9.702, 6.637, 3.653], [0.316, 9.481, 10.36], [7.314, 3.78, 6.774], [7.204, 6.64, 7.663], [4.825, 5.513, 7.209], [8.945, 5.048, 5.519], [1.593, 10.178, 1.604], [6.901, 9.997, 7.103], [8.945, 0.205, 2.599], [1.809, 0.261, 7.957], [0.8, 10.628, 3.849], [8.712, 9.12, 5.846], [1.575, 3.632, 9.958], [8.115, 8.637, 2.858], [5.685, 6.178, 0.207], [3.145, 5.343, 4.248], [8.895, 6.937, 1.099], [10.034, 9.064, 7.824], [0.107, 1.915, 8.145], [8.13, 4.916, 10.092], [5.417, 7.506, 3.814], [2.439, 5.288, 8.212], [4.787, 9.174, 1.72], [0.911, 5.51, 5.006], [4.451, 9.455, 4.719]], "Si": [[6.097, 6.383, 6.562], [3.334, 2.316, 2.414], [9.859, 8.895, 9.414], [3.391, 6.341, 7.443], [5.135, 0.021, 1.593], [2.938, 4.109, 9.219], [8.501, 7.053, 2.689], [10.096, 6.095, 5.145], [1.639, 1.116, 4.594]], "Y": [[5.344, 2.977, 6.87], [7.318, 7.126, 9.732], [3.908, 7.696, 0.489], [3.581, 0.673, 9.188], [9.976, 3.727, 9.528], [7.087, 0.518, 9.877]]}}, "run_times": ["melt and quench on the learned potential PET-MAD-S 1.6 (with VASP's single points, to correct its pressure), 6 runs (102 atoms): 3,159 to 7,016 s each on 4 vCPUs (AMD EPYC, Intel Xeon).", "r²SCAN+rVV10 relaxation in VASP, 6 runs (102 atoms): 254 to 556 s each on 16 vCPUs (AMD EPYC, Intel Xeon).", "r²SCAN response to a field in VASP, 4 runs (102 atoms): 812 to 1,763 s each on 16 vCPUs (AMD EPYC, Intel Xeon).", "r²SCAN+rVV10 force constants in VASP, 4 runs (102 atoms): 407 to 1,112 s each on 16 vCPUs (AMD EPYC, Intel Xeon).", "r²SCAN+rVV10 elastic constants in VASP, 6 runs (102 atoms): 696 to 916 s each on 16 vCPUs (AMD EPYC, Intel Xeon).", "HSE06 levels in VASP, 4 runs (102 atoms): 114 to 207 s each on 16 vCPUs (AMD EPYC).", "r²SCAN optical spectrum in VASP, 4 runs (102 atoms): 366 to 490 s each on 16 vCPUs (AMD EPYC)."]}